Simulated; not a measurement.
{"material": "Ba₀.₅Pb₀.₅TiO₃/KNbO₃ on KNbO₃(001)", "family": "junctions of perovskite oxides", "design": {"substrate": "KNbO3", "face": "001", "first": "Ba0.5Pb0.5TiO3", "second": "KNbO3"}, "junction": "Ba₀.₅Pb₀.₅TiO₃/KNbO₃ on KNbO₃(001)", "structure": "perovskite", "substrate": "KNbO₃", "face": "(001)", "method": {"program": "dft", "version": "0.2.0 for most permittivities and relaxations of superlattices", "settings": "PAW at 520 eV. Each layer is relaxed in r²SCAN as a strained bulk crystal. Its band edges are those of a dielectric-dependent hybrid, which is PBE0 with its share of exact exchange set once to the inverse of the layer's electronic permittivity in r²SCAN. r²SCAN adds the shifts from a finer k-mesh and from spin–orbit coupling. The potentials at the atoms of an r²SCAN superlattice line up the two layers, whose middles are held while the interfaces relax, and the barriers are the mean of its two interfaces'."}, "check_against_measurements": {"summary": "The barrier for holes was compared with five measured junctions (Schafranek et al., 2011; Treske et al., 2015; Baniecki et al., 2017; Kim et al., 2019; Hoffmann et al., 2026), which are too few for a verdict. Two of the five are photoemission values that their authors think 0.3 and 0.4 eV too small, and two more junctions were left out since laboratories disagree. Its mean error was 0.58 eV in a value, more than the measured values' mean size of 0.34 eV, and 0.43 eV in a change between two junctions, which beats predicting no change (0.73 eV) only through one of the five. Two barriers calculated as 1.1 eV were measured as 0.16 and 0.30 eV, and one calculated as −0.54 eV as 0.15 eV. HSE06, which hadn't been chosen beforehand, did better on the same five, with 0.37 eV in a value and 0.16 eV in a change. The barrier for electrons did worse than predicting no change, with a mean error of 1.2 eV on six junctions, whose values were derived from valence offsets and gaps, or from tunnelling fits that their authors call underestimates (Kim et al., 2017 and 2019; Cho et al., 2021). Alloys and the gaps are unchecked.", "properties": {"barrier for holes": {"bar": "missed, with too few cases, an error in a change of 0.43 eV, against a bar of 0.35 and 0.73 for predicting no change, and an error in a value of 0.58 eV, against a bar of 0.17", "least_change_taken_as_resolved": "0.75 eV"}}, "failed": {"barrier for electrons": "an error in a change of 0.83 eV, against a bar of 0.13 and 0.27 for predicting no change"}}, "warnings": "An alloy is one small ordered cell, the interfaces are undoped, and the atoms don't vibrate. Whether a layer could be grown, or would relax its strain, separate or take another structure, is untested. Each bulk layer keeps a centre of inversion, so a ferroelectric is calculated unpolarised. The superlattice's free planes can polarise. In five junctions with a titanate, barring their moves in the plane changed the r²SCAN line-up by up to 0.05 eV. Relaxed in the DFT code's r²SCAN, eleven alloys' lattice constants lay from 0.1% below to 0.8% above the interpolated ones, so an alloy's strains can be out by that much. Two B cations in equal amounts are in rock-salt order, whose gap may be far from a random alloy's. The layers share an AO plane at one interface and a BO₂ plane at the other, and the barriers are the mean of the two. Those planes leave no charge even where the cations' valences differ, so any electron gas is left out.", "definitions": "The barrier for electrons is the second layer's conduction edge less the first's, and that for holes is the first's valence edge less the second's. Of the four methods, the last is the result, and the only one that the check against measurements speaks of. The substrate only sets the lattice in the plane. Strain is positive under tension, against a lattice that in an alloy is interpolated linearly between calculated ones.", "barriers_from_the_first_layer_into_the_second_eV": {"r²SCAN": {"electrons": -0.305, "holes": 0.375}, "HSE06": {"electrons": -0.505, "holes": 0.646}, "dielectric-dependent hybrid": {"electrons": -0.362, "holes": 0.673}, "that hybrid with spin–orbit coupling": {"electrons": -0.381, "holes": 0.678}}, "calculated_alignment": "staggered (type II)", "layers": [{"material": "Ba₀.₅Pb₀.₅TiO₃", "is_an_ordered_model_of_an_alloy": true, "strains_along_the_cell_vectors_in_the_plane_percent": [0.82, 0.82], "principal_strains_in_the_plane_percent": [0.82, 0.82], "strain_along_the_growth_percent": -0.59, "mean_bonds_A": {"Ti–O": 1.989}, "mean_B_O_B_angles_degrees": {"in the plane": 179.3, "across the plane": 180.0}, "electronic_permittivity_r2scan": 6.75, "share_of_exact_exchange": 0.148, "orbitals_of_the_edges_r2scan": {"valence": {"O 2p": 0.754, "Pb 6s": 0.245}, "conduction": {"Ti 3d": 0.998}}, "gap_eV": {"r²SCAN": 1.877, "HSE06": 2.687, "dielectric-dependent hybrid": 2.623, "that hybrid with spin–orbit coupling": 2.592}, "structure_before_relaxing_A": {"symbols": ["O", "O", "O", "O", "O", "O", "O", "O", "O", "O", "O", "O", "Ti", "Ti", "Ti", "Ti", "Ba", "Pb", "Ba", "Pb"], "cell": [[5.652, 0.0, 0.0], [0.0, 5.652, 0.0], [0.0, 0.0, 7.890218]], "positions": [[1.2717, 1.5543, -0.197233], [4.0977, 1.2717, 0.197233], [1.5543, 4.3803, -0.197233], [4.3803, 4.0977, 0.197233], [0.282633, 0.0, 1.972554], [2.543367, 2.826, 1.972554], [1.2717, 1.5543, 4.142341], [4.0977, 1.2717, 3.747876], [1.5543, 4.3803, 4.142341], [4.3803, 4.0977, 3.747876], [-0.282633, 0.0, 5.917663], [3.108633, 2.826, 5.917663], [0.0, 0.0, 0.0], [2.826, 2.826, 0.0], [0.0, 0.0, 3.945109], [2.826, 2.826, 3.945109], [2.826, 0.0, 1.972554], [0.0, 2.826, 1.972554], [2.826, 0.0, 5.917663], [0.0, 2.826, 5.917663]]}, "structure_after_relaxing_A": {"symbols": ["O", "O", "O", "O", "O", "O", "O", "O", "O", "O", "O", "O", "Ti", "Ti", "Ti", "Ti", "Ba", "Pb", "Ba", "Pb"], "cell": [[5.652, 0.0, 0.0], [0.0, 5.652, 0.0], [0.0, 0.0, 7.881953]], "positions": [[1.404769, 1.421229, 7.881803], [4.247219, 1.421221, 0.00019], [1.404781, 4.230779, 7.881763], [4.247231, 4.230771, 0.00015], [0.000204, -9.9e-05, 1.970488], [2.825642, 2.826025, 1.970488], [1.404769, 1.421229, 3.941126], [4.247219, 1.421221, 3.940786], [1.404781, 4.230779, 3.941167], [4.247231, 4.230771, 3.940827], [5.651796, 9.9e-05, 5.911465], [2.826358, 2.825975, 5.911465], [-0.0, 0.0, 0.0], [2.826, 2.826, 0.0], [-0.0, 0.0, 3.940976], [2.826, 2.826, 3.940976], [2.826021, 2.3e-05, 1.970488], [0.000168, 2.826131, 1.970488], [2.825979, -2.3e-05, 5.911465], [-0.000168, 2.825869, 5.911465]]}}, {"material": "KNbO₃", "is_an_ordered_model_of_an_alloy": false, "strains_along_the_cell_vectors_in_the_plane_percent": [0.0, 0.0], "principal_strains_in_the_plane_percent": [0.0, 0.0], "strain_along_the_growth_percent": 0.0, "mean_bonds_A": {"Nb–O": 1.998}, "mean_B_O_B_angles_degrees": {"in the plane": 180.0, "across the plane": 180.0}, "electronic_permittivity_r2scan": 5.73, "share_of_exact_exchange": 0.174, "orbitals_of_the_edges_r2scan": {"valence": {"O 2p": 1.0}, "conduction": {"Nb 4d": 1.0}}, "gap_eV": {"r²SCAN": 1.947, "HSE06": 2.828, "dielectric-dependent hybrid": 2.934, "that hybrid with spin–orbit coupling": 2.889}, "structure_before_relaxing_A": {"symbols": ["O", "O", "O", "O", "O", "O", "O", "O", "O", "O", "O", "O", "Nb", "Nb", "Nb", "Nb", "K", "K", "K", "K"], "cell": [[5.652, 0.0, 0.0], [0.0, 5.652, 0.0], [0.0, 0.0, 7.992]], "positions": [[1.2717, 1.5543, -0.199828], [4.0977, 1.2717, 0.199828], [1.5543, 4.3803, -0.199828], [4.3803, 4.0977, 0.199828], [0.28256, 0.0, 1.998], [2.54344, 2.826, 1.998], [1.2717, 1.5543, 4.195828], [4.0977, 1.2717, 3.796172], [1.5543, 4.3803, 4.195828], [4.3803, 4.0977, 3.796172], [-0.28256, 0.0, 5.994], [3.10856, 2.826, 5.994], [0.0, 0.0, 0.0], [2.826, 2.826, 0.0], [0.0, 0.0, 3.996], [2.826, 2.826, 3.996], [2.826, 0.0, 1.998], [0.0, 2.826, 1.998], [2.826, 0.0, 5.994], [0.0, 2.826, 5.994]]}, "structure_after_relaxing_A": {"symbols": ["O", "O", "O", "O", "O", "O", "O", "O", "O", "O", "O", "O", "Nb", "Nb", "Nb", "Nb", "K", "K", "K", "K"], "cell": [[5.652, 0.0, 0.0], [0.0, 5.652, 0.0], [0.0, 0.0, 7.992261]], "positions": [[1.413109, 1.412932, 7.992041], [4.239109, 1.413068, 0.00022], [1.412891, 4.238932, 7.992041], [4.238891, 4.239068, 0.00022], [-0.000508, -0.000347, 1.998065], [2.826508, 2.825653, 1.998065], [1.413109, 1.412932, 3.99635], [4.239109, 1.413068, 3.99591], [1.412891, 4.238932, 3.99635], [4.238891, 4.239068, 3.99591], [5.652508, 0.000347, 5.994196], [2.825492, 2.826347, 5.994196], [0.0, -0.0, 0.0], [2.826, 2.826, 0.0], [0.0, -0.0, 3.99613], [2.826, 2.826, 3.99613], [2.825328, -0.000307, 1.998065], [0.000672, 2.825693, 1.998065], [2.826672, 0.000307, 5.994196], [-0.000672, 2.826307, 5.994196]]}}], "superlattice": {"thicknesses_A": {"Ba₀.₅Pb₀.₅TiO₃": 21.7, "KNbO₃": 26.0}, "atoms_held": [1, 3, 6, 8, 11, 14, 17, 20, 23, 26, 29, 31, 34, 36, 39, 42, 45, 48, 51, 53, 56, 59, 63, 66, 70, 73, 76, 79, 82, 85, 89, 92, 95, 98, 102, 105, 108, 111, 115, 118], "structure_before_relaxing_A": {"symbols": ["O", "O", "O", "O", "O", "O", "O", "O", "O", "O", "O", "O", "O", "O", "O", "O", "O", "O", "O", "O", "O", "O", "O", "O", "O", "O", "O", "O", "O", "O", "O", "O", "O", "Ti", "Ti", "Ti", "Ti", "Ti", "Ti", "Ti", "Ti", "Ti", "Ti", "Ti", "Ba", "Ba", "Ba", "Pb", "Pb", "Pb", "Ba", "Ba", "Pb", "Pb", "Pb", "O", "O", "O", "O", "O", "O", "O", "O", "O", "O", "O", "O", "O", "O", "O", "O", "O", "O", "O", "O", "O", "O", "O", "O", "O", "O", "O", "O", "O", "O", "O", "O", "O", "O", "O", "O", "O", "O", "O", "Nb", "Nb", "Nb", "Nb", "Nb", "Nb", "Nb", "Nb", "Nb", "Nb", "Nb", "Nb", "Nb", "K", "K", "K", "K", "K", "K", "K", "K", "K", "K", "K", "K", "K"], "cell": [[5.652, 0.0, 0.0], [0.0, 5.652, 0.0], [0.0, 0.0, 47.650219]], "positions": [[1.404769, 1.421229, 47.650069], [1.404769, 1.421229, 7.881803], [1.404769, 1.421229, 15.763756], [4.247219, 1.421221, 7.882143], [4.247219, 1.421221, 15.764096], [1.404781, 4.230779, 47.650029], [1.404781, 4.230779, 7.881763], [1.404781, 4.230779, 15.763716], [4.247231, 4.230771, 7.882103], [4.247231, 4.230771, 15.764056], [0.000204, 5.651901, 1.970488], [0.000204, 5.651901, 9.852441], [0.000204, 5.651901, 17.734394], [2.825642, 2.826025, 1.970488], [2.825642, 2.826025, 9.852441], [2.825642, 2.826025, 17.734394], [1.404769, 1.421229, 3.941126], [1.404769, 1.421229, 11.823079], [1.404769, 1.421229, 19.705032], [4.247219, 1.421221, 3.940786], [4.247219, 1.421221, 11.822739], [4.247219, 1.421221, 19.704692], [1.404781, 4.230779, 3.941167], [1.404781, 4.230779, 11.82312], [1.404781, 4.230779, 19.705073], [4.247231, 4.230771, 3.940827], [4.247231, 4.230771, 11.82278], [4.247231, 4.230771, 19.704733], [5.651796, 9.9e-05, 5.911465], [5.651796, 9.9e-05, 13.793418], [2.826358, 2.825975, 5.911465], [2.826358, 2.825975, 13.793418], [2.826358, 2.825975, 21.675371], [-0.0, -0.0, 0.0], [-0.0, -0.0, 7.881953], [-0.0, -0.0, 15.763906], [2.826, 2.826, 7.881953], [2.826, 2.826, 15.763906], [-0.0, -0.0, 3.940976], [-0.0, -0.0, 11.822929], [-0.0, -0.0, 19.704882], [2.826, 2.826, 3.940976], [2.826, 2.826, 11.822929], [2.826, 2.826, 19.704882], [2.826021, 2.3e-05, 1.970488], [2.826021, 2.3e-05, 9.852441], [2.826021, 2.3e-05, 17.734394], [0.000168, 2.826131, 1.970488], [0.000168, 2.826131, 9.852441], [0.000168, 2.826131, 17.734394], [2.825979, 5.651977, 5.911465], [2.825979, 5.651977, 13.793418], [5.651832, 2.825869, 5.911465], [5.651832, 2.825869, 13.793418], [5.651832, 2.825869, 21.675371], [1.413109, 1.412932, 23.673216], [1.413109, 1.412932, 31.665477], [1.413109, 1.412932, 39.657738], [4.239109, 1.413068, 23.673656], [4.239109, 1.413068, 31.665917], [4.239109, 1.413068, 39.658178], [4.239109, 1.413068, 0.00022], [1.412891, 4.238932, 23.673216], [1.412891, 4.238932, 31.665477], [1.412891, 4.238932, 39.657738], [4.238891, 4.239068, 23.673656], [4.238891, 4.239068, 31.665917], [4.238891, 4.239068, 39.658178], [4.238891, 4.239068, 0.00022], [5.651492, 5.651653, 25.671501], [5.651492, 5.651653, 33.663762], [5.651492, 5.651653, 41.656023], [2.826508, 2.825653, 25.671501], [2.826508, 2.825653, 33.663762], [2.826508, 2.825653, 41.656023], [1.413109, 1.412932, 27.669786], [1.413109, 1.412932, 35.662047], [1.413109, 1.412932, 43.654308], [4.239109, 1.413068, 27.669346], [4.239109, 1.413068, 35.661607], [4.239109, 1.413068, 43.653868], [1.412891, 4.238932, 27.669786], [1.412891, 4.238932, 35.662047], [1.412891, 4.238932, 43.654308], [4.238891, 4.239068, 27.669346], [4.238891, 4.239068, 35.661607], [4.238891, 4.239068, 43.653868], [0.000508, 0.000347, 21.675371], [0.000508, 0.000347, 29.667632], [0.000508, 0.000347, 37.659893], [0.000508, 0.000347, 45.652154], [2.825492, 2.826347, 29.667632], [2.825492, 2.826347, 37.659893], [2.825492, 2.826347, 45.652154], [-0.0, -0.0, 23.673436], [-0.0, -0.0, 31.665697], [-0.0, -0.0, 39.657958], [2.826, 2.826, 23.673436], [2.826, 2.826, 31.665697], [2.826, 2.826, 39.657958], [2.826, 2.826, 0.0], [-0.0, -0.0, 27.669566], [-0.0, -0.0, 35.661827], [-0.0, -0.0, 43.654088], [2.826, 2.826, 27.669566], [2.826, 2.826, 35.661827], [2.826, 2.826, 43.654088], [2.825328, 5.651693, 25.671501], [2.825328, 5.651693, 33.663762], [2.825328, 5.651693, 41.656023], [0.000672, 2.825693, 25.671501], [0.000672, 2.825693, 33.663762], [0.000672, 2.825693, 41.656023], [2.826672, 0.000307, 21.675371], [2.826672, 0.000307, 29.667632], [2.826672, 0.000307, 37.659893], [2.826672, 0.000307, 45.652154], [5.651328, 2.826307, 29.667632], [5.651328, 2.826307, 37.659893], [5.651328, 2.826307, 45.652154]]}, "structure_after_relaxing_A": {"symbols": ["O", "O", "O", "O", "O", "O", "O", "O", "O", "O", "O", "O", "O", "O", "O", "O", "O", "O", "O", "O", "O", "O", "O", "O", "O", "O", "O", "O", "O", "O", "O", "O", "O", "Ti", "Ti", "Ti", "Ti", "Ti", "Ti", "Ti", "Ti", "Ti", "Ti", "Ti", "Ba", "Ba", "Ba", "Pb", "Pb", "Pb", "Ba", "Ba", "Pb", "Pb", "Pb", "O", "O", "O", "O", "O", "O", "O", "O", "O", "O", "O", "O", "O", "O", "O", "O", "O", "O", "O", "O", "O", "O", "O", "O", "O", "O", "O", "O", "O", "O", "O", "O", "O", "O", "O", "O", "O", "O", "O", "Nb", "Nb", "Nb", "Nb", "Nb", "Nb", "Nb", "Nb", "Nb", "Nb", "Nb", "Nb", "Nb", "K", "K", "K", "K", "K", "K", "K", "K", "K", "K", "K", "K", "K"], "cell": [[5.652, 0.0, 0.0], [0.0, 5.652, 0.0], [0.0, 0.0, 47.650219]], "positions": [[1.36847, 1.402388, 47.681546], [1.404769, 1.421229, 7.881803], [1.45455, 1.433509, 15.773279], [4.247219, 1.421221, 7.882143], [4.294166, 1.407335, 15.76931], [1.368482, 4.24962, 47.681506], [1.404781, 4.230779, 7.881763], [1.454562, 4.218499, 15.773239], [4.247231, 4.230771, 7.882103], [4.294178, 4.244657, 15.76927], [-0.000614, 5.651901, 1.971683], [0.000204, 5.651901, 9.852441], [0.003388, 5.651901, 17.739678], [2.862842, 2.826025, 1.997418], [2.825642, 2.826025, 9.852441], [2.807342, 2.826025, 17.747268], [1.459661, 1.428908, 3.948942], [1.404769, 1.421229, 11.823079], [1.328013, 1.426265, 19.709151], [4.309134, 1.409295, 3.944239], [4.247219, 1.421221, 11.822739], [4.215256, 1.446195, 19.716091], [1.459673, 4.2231, 3.948983], [1.404781, 4.230779, 11.82312], [1.328025, 4.225743, 19.709192], [4.309146, 4.242697, 3.94428], [4.247231, 4.230771, 11.82278], [4.215268, 4.205797, 19.716132], [5.654246, 9.9e-05, 5.924937], [5.651796, 9.9e-05, 13.793418], [2.913137, 2.825975, 5.91842], [2.826358, 2.825975, 13.793418], [2.775604, 2.825975, 21.690899], [0.106601, 0.0, -0.032722], [0.0, 0.0, 7.881953], [-0.088503, 0.0, 15.774625], [2.826, 2.826, 7.881953], [2.73695, 2.826, 15.769757], [-0.096473, 0.0, 3.932714], [0.0, 0.0, 11.822929], [0.102289, 0.0, 19.720194], [2.685401, 2.826, 3.947888], [2.826, 2.826, 11.822929], [2.971698, 2.826, 19.713984], [2.820628, 2.3e-05, 1.970323], [2.826021, 2.3e-05, 9.852441], [2.837592, 2.3e-05, 17.76936], [-0.082736, 2.826131, 2.026003], [0.000168, 2.826131, 9.852441], [0.059411, 2.826131, 17.705576], [2.793695, 5.651977, 5.920547], [2.825979, 5.651977, 13.793418], [5.504297, 2.825869, 5.948766], [5.651832, 2.825869, 13.793418], [5.749779, 2.825869, 21.460541], [1.440081, 1.412803, 23.679633], [1.413109, 1.412932, 31.665477], [1.37876, 1.418606, 39.659344], [4.272921, 1.421328, 23.66721], [4.239109, 1.413068, 31.665917], [4.196162, 1.415926, 39.656051], [4.204745, 1.418329, 0.017376], [1.439863, 4.239061, 23.679633], [1.412891, 4.238932, 31.665477], [1.378542, 4.233258, 39.659344], [4.272703, 4.230808, 23.66721], [4.238891, 4.239068, 31.665917], [4.195944, 4.23621, 39.656051], [4.204527, 4.233807, 0.017376], [5.640939, 5.651653, 25.674417], [5.651492, 5.651653, 33.663762], [5.64774, 5.651653, 41.644063], [2.825877, 2.825653, 25.674405], [2.826508, 2.825653, 33.663762], [2.826917, 2.825653, 41.657871], [1.375315, 1.412864, 27.67064], [1.413109, 1.412932, 35.662047], [1.449089, 1.413926, 43.648199], [4.201177, 1.412877, 27.673496], [4.239109, 1.413068, 35.661607], [4.271198, 1.415342, 43.65643], [1.375097, 4.239, 27.67064], [1.412891, 4.238932, 35.662047], [1.448871, 4.237938, 43.648199], [4.200959, 4.239259, 27.673496], [4.238891, 4.239068, 35.661607], [4.27098, 4.236794, 43.65643], [0.005219, 0.000347, 21.695465], [-0.012545, 0.000347, 29.670183], [0.000508, 0.000347, 37.659893], [0.01027, 0.000347, 45.648392], [2.811941, 2.826347, 29.670616], [2.825492, 2.826347, 37.659893], [2.821163, 2.826347, 45.648142], [-0.104155, 0.0, 23.670795], [0.0, 0.0, 31.665697], [0.11333, 0.0, 39.687774], [2.729022, 2.826, 23.671748], [2.826, 2.826, 31.665697], [2.934449, 2.826, 39.623573], [2.897366, 2.826, -0.087916], [0.116006, 0.0, 27.670231], [0.0, 0.0, 35.661827], [-0.117949, 0.0, 43.710983], [2.942993, 2.826, 27.671141], [2.826, 2.826, 35.661827], [2.708095, 2.826, 43.589056], [2.824006, 5.651693, 25.675216], [2.825328, 5.651693, 33.663762], [2.828722, 5.651693, 41.65191], [0.001588, 2.825693, 25.673554], [0.000672, 2.825693, 33.663762], [-0.011991, 2.825693, 41.651759], [2.827039, 0.000307, 21.652883], [2.849229, 0.000307, 29.678482], [2.826672, 0.000307, 37.659893], [2.810829, 0.000307, 45.651992], [5.675401, 2.826307, 29.678311], [5.651328, 2.826307, 37.659893], [5.646195, 2.826307, 45.666264]]}}, "run_times": ["r²SCAN relaxation of a strained layer in the DFT code, 4 runs (20 atoms): 16 to 40 s each on 16 vCPUs (AMD EPYC, Intel Xeon).", "r²SCAN bands and permittivity of a strained layer in the DFT code, 2 runs (20 atoms): 78 to 245 s each on 16 vCPUs (Intel Xeon).", "r²SCAN, HSE06, dielectric-dependent hybrid and spin–orbit levels of a strained layer in the DFT code, 2 runs (20 atoms): 92 to 166 s each on 16 vCPUs (AMD EPYC).", "r²SCAN relaxation of the superlattice (120 atoms): 311 s on 16 vCPUs (AMD EPYC)."]}